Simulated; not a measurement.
{"series": "Ions by the loss of Me from SnMeClₙ, in the gas", "what_changes": "the number of Cl ligands, n", "about": "These values are gathered from the members' own records, and the series may have further members that aren't given here. A pair of members is compared in the methods that have both. The methods disagree on it if two put it in opposite orders, each by more than any stated margin, and it's otherwise too close to tell if one is within that margin. Signs are counted likewise. A percentage is null where the mean size is within the margin. Agreement between methods doesn't show that they're right.", "quantities": [{"quantity": "the threshold at 0 K of dissociative attachment, with the electron on what is lost, in eV", "methods_and_checks": ["A threshold is the least energy that an electron has to bring for the parts at rest, with no barrier or resonance calculated, and a negative one means that the step gives out energy. Single points in PySCF, in a triple-zeta basis with diffuse functions (quadruple zeta for CCSD(T)), on ωB97X-D3(BJ) structures, with a shared spin–orbit shift and, unless the value is vertical, zero-point energy. A member may never have been made. Each ion has the lowest form that any start reached. Other isomers weren't searched for, and may lie lower. Thresholds of attachment aren't checked against measurements."], "members": [{"member": "e⁻ + SnMe → Sn + CH3⁻", "note": "One determinant may give only part of the spin–orbit lowering of the free Sn, so thresholds that produce it may be too high.", "ωB97M-V": 2.21, "PBE0-D3(BJ)": 2.3, "r²SCAN-D4": 2.24, "B2GP-PLYP-D3(BJ)": 2.26, "CCSD(T)": 2.16}, {"member": "e⁻ + SnMeCl → SnCl + CH3⁻", "ωB97M-V": 2.32, "PBE0-D3(BJ)": 2.39, "r²SCAN-D4": 2.31, "B2GP-PLYP-D3(BJ)": 2.37, "CCSD(T)": 2.32}, {"member": "e⁻ + SnMeCl2 → SnCl2 + CH3⁻", "ωB97M-V": 0.92, "PBE0-D3(BJ)": 1.06, "r²SCAN-D4": 1.04, "B2GP-PLYP-D3(BJ)": 0.91, "CCSD(T)": 0.86}, {"member": "e⁻ + SnMeCl3 → SnCl3 + CH3⁻", "ωB97M-V": 2.86, "PBE0-D3(BJ)": 2.87, "r²SCAN-D4": 2.73, "B2GP-PLYP-D3(BJ)": 2.9, "CCSD(T)": 2.91}], "agreement": {"margin": 0.05, "all methods": {"on_each_member's_sign": {"agree": 4, "disagree": 0}, "on_each_pair's_order": {"agree": 6, "disagree": 0}}, "PBE0-D3(BJ) against ωB97M-V": {"on_each_member's_sign": {"agree": 4, "disagree": 0}, "on_each_pair's_order": {"agree": 6, "disagree": 0}, "mean_difference": 0.0775, "mean_absolute_difference_as_percent_of_the_mean_size": 3.7, "mean_absolute_difference_in_changes_between_members_as_percent_of_their_mean_size": 6.9}, "r²SCAN-D4 against ωB97M-V": {"on_each_member's_sign": {"agree": 4, "disagree": 0}, "on_each_pair's_order": {"agree": 6, "disagree": 0}, "mean_difference": 0.0025, "mean_absolute_difference_as_percent_of_the_mean_size": 3.5, "mean_absolute_difference_in_changes_between_members_as_percent_of_their_mean_size": 13.3}, "B2GP-PLYP-D3(BJ) against ωB97M-V": {"on_each_member's_sign": {"agree": 4, "disagree": 0}, "on_each_pair's_order": {"agree": 6, "disagree": 0}, "mean_difference": 0.0325, "mean_absolute_difference_as_percent_of_the_mean_size": 1.8, "mean_absolute_difference_in_changes_between_members_as_percent_of_their_mean_size": 3.2}, "CCSD(T) against ωB97M-V": {"on_each_member's_sign": {"agree": 4, "disagree": 0}, "on_each_pair's_order": {"agree": 6, "disagree": 0}, "mean_difference": -0.015, "mean_absolute_difference_as_percent_of_the_mean_size": 1.9, "mean_absolute_difference_in_changes_between_members_as_percent_of_their_mean_size": 6.4}}}, {"quantity": "the threshold at 0 K of dissociative ionisation, in eV", "methods_and_checks": ["A threshold is the least energy that an electron has to bring for the parts at rest, with no barrier or resonance calculated, and a negative one means that the step gives out energy. Single points in PySCF, in a triple-zeta basis with diffuse functions (quadruple zeta for CCSD(T)), on ωB97X-D3(BJ) structures, with a shared spin–orbit shift and, unless the value is vertical, zero-point energy. A member may never have been made. Each ion has the lowest form that any start reached. Other isomers weren't searched for, and may lie lower. The check that follows covers only the members that are marked as within it. On 16 measured thresholds of dissociative ionisation (of halomethanes, three hydrides and three carbonyls), ωB97M-V is off by a mean of 0.25 eV (2.1%), which passes the limit of 3% that was set beforehand, as do its trends."], "members": [{"member": "e⁻ + SnMe → Sn⁺ + CH3 + 2 e⁻", "ωB97M-V": 9.3, "PBE0-D3(BJ)": 9.38, "r²SCAN-D4": 9.36, "B2GP-PLYP-D3(BJ)": 9.27, "CCSD(T)": 9.35}, {"member": "e⁻ + SnMeCl → SnCl⁺ + CH3 + 2 e⁻", "ωB97M-V": 9.53, "PBE0-D3(BJ)": 9.51, "r²SCAN-D4": 9.42, "B2GP-PLYP-D3(BJ)": 9.45, "CCSD(T)": 9.53}, {"member": "e⁻ + SnMeCl2 → SnCl2⁺ + CH3 + 2 e⁻", "ωB97M-V": 10.91, "PBE0-D3(BJ)": 10.84, "r²SCAN-D4": 10.73, "B2GP-PLYP-D3(BJ)": 10.83, "CCSD(T)": 10.92}, {"member": "e⁻ + SnMeCl3 → SnCl3⁺ + CH3 + 2 e⁻", "ωB97M-V": 11.59, "PBE0-D3(BJ)": 11.5, "r²SCAN-D4": 11.38, "B2GP-PLYP-D3(BJ)": 11.53, "CCSD(T)": 11.6}], "agreement": {"margin": 0.05, "all methods": {"on_each_member's_sign": {"agree": 4, "disagree": 0}, "on_each_pair's_order": {"agree": 6, "disagree": 0}}, "PBE0-D3(BJ) against ωB97M-V": {"on_each_member's_sign": {"agree": 4, "disagree": 0}, "on_each_pair's_order": {"agree": 6, "disagree": 0}, "mean_difference": -0.025, "mean_absolute_difference_as_percent_of_the_mean_size": 0.6, "mean_absolute_difference_in_changes_between_members_as_percent_of_their_mean_size": 6.8}, "r²SCAN-D4 against ωB97M-V": {"on_each_member's_sign": {"agree": 4, "disagree": 0}, "on_each_pair's_order": {"agree": 6, "disagree": 0}, "mean_difference": -0.11, "mean_absolute_difference_as_percent_of_the_mean_size": 1.4, "mean_absolute_difference_in_changes_between_members_as_percent_of_their_mean_size": 10.7}, "B2GP-PLYP-D3(BJ) against ωB97M-V": {"on_each_member's_sign": {"agree": 4, "disagree": 0}, "on_each_pair's_order": {"agree": 6, "disagree": 0}, "mean_difference": -0.0625, "mean_absolute_difference_as_percent_of_the_mean_size": 0.6, "mean_absolute_difference_in_changes_between_members_as_percent_of_their_mean_size": 2.1}, "CCSD(T) against ωB97M-V": {"on_each_member's_sign": {"agree": 4, "disagree": 0}, "on_each_pair's_order": {"agree": 6, "disagree": 0}, "mean_difference": 0.0175, "mean_absolute_difference_as_percent_of_the_mean_size": 0.2, "mean_absolute_difference_in_changes_between_members_as_percent_of_their_mean_size": 1.8}}}, {"quantity": "the threshold at 0 K of dissociative attachment, with the electron on what remains, in eV", "methods_and_checks": ["A threshold is the least energy that an electron has to bring for the parts at rest, with no barrier or resonance calculated, and a negative one means that the step gives out energy. Single points in PySCF, in a triple-zeta basis with diffuse functions (quadruple zeta for CCSD(T)), on ωB97X-D3(BJ) structures, with a shared spin–orbit shift and, unless the value is vertical, zero-point energy. A member may never have been made. Each ion has the lowest form that any start reached. Other isomers weren't searched for, and may lie lower. Thresholds of attachment aren't checked against measurements."], "members": [{"member": "e⁻ + SnMe → Sn⁻ + CH3", "ωB97M-V": 1.15, "PBE0-D3(BJ)": 0.98, "r²SCAN-D4": 0.75, "B2GP-PLYP-D3(BJ)": 1.09, "CCSD(T)": 0.98}, {"member": "e⁻ + SnMeCl → SnCl⁻ + CH3", "ωB97M-V": 1.07, "PBE0-D3(BJ)": 0.94, "r²SCAN-D4": 0.73, "B2GP-PLYP-D3(BJ)": 1.03, "CCSD(T)": 1.01}, {"member": "e⁻ + SnMeCl2 → SnCl2⁻ + CH3", "ωB97M-V": -0.62, "PBE0-D3(BJ)": -0.62, "r²SCAN-D4": -0.74, "B2GP-PLYP-D3(BJ)": -0.7, "CCSD(T)": -0.66}, {"member": "e⁻ + SnMeCl3 → SnCl3⁻ + CH3", "ωB97M-V": -1.17, "PBE0-D3(BJ)": -1.19, "r²SCAN-D4": -1.37, "B2GP-PLYP-D3(BJ)": -1.28, "CCSD(T)": -1.17}], "agreement": {"margin": 0.05, "all methods": {"on_each_member's_sign": {"agree": 4, "disagree": 0}, "on_each_pair's_order": {"agree": 5, "disagree": 0, "too_close_to_tell": 1}}, "PBE0-D3(BJ) against ωB97M-V": {"on_each_member's_sign": {"agree": 4, "disagree": 0}, "on_each_pair's_order": {"agree": 5, "disagree": 0, "too_close_to_tell": 1}, "mean_difference": -0.08, "mean_absolute_difference_as_percent_of_the_mean_size": 8.0, "mean_absolute_difference_in_changes_between_members_as_percent_of_their_mean_size": 7.2}, "r²SCAN-D4 against ωB97M-V": {"on_each_member's_sign": {"agree": 4, "disagree": 0}, "on_each_pair's_order": {"agree": 5, "disagree": 0, "too_close_to_tell": 1}, "mean_difference": -0.265, "mean_absolute_difference_as_percent_of_the_mean_size": 26.4, "mean_absolute_difference_in_changes_between_members_as_percent_of_their_mean_size": 11.3}, "B2GP-PLYP-D3(BJ) against ωB97M-V": {"on_each_member's_sign": {"agree": 4, "disagree": 0}, "on_each_pair's_order": {"agree": 6, "disagree": 0}, "mean_difference": -0.0725, "mean_absolute_difference_as_percent_of_the_mean_size": 7.2, "mean_absolute_difference_in_changes_between_members_as_percent_of_their_mean_size": 2.7}, "CCSD(T) against ωB97M-V": {"on_each_member's_sign": {"agree": 4, "disagree": 0}, "on_each_pair's_order": {"agree": 5, "disagree": 0, "too_close_to_tell": 1}, "mean_difference": -0.0675, "mean_absolute_difference_as_percent_of_the_mean_size": 6.7, "mean_absolute_difference_in_changes_between_members_as_percent_of_their_mean_size": 6.1}}}]}